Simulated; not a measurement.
{"material": "I4/mmm In(101) on Fm-3m CeO₂(111)", "family": "metals on semiconductors and insulators", "design": {"substrate": "CeO2", "film": "In", "fit": 1}, "method": "One abrupt interface between two stoichiometric slabs in vacuum, at 0 K, with the film strained to the substrate. Indices are on the axes of each space group's standard setting. Each crystal was relaxed beforehand in r²SCAN+rVV10 in VASP. The learned potential PET-MAD ranked its faces and endings, and with D3 chose the arrangement, and but for magnetic metals and some other magnets set the film's thinning and inner displacements and each slab's far face, which DFT holds as they are. r²SCAN+rVV10 in our DFT code (PAW, 480 eV, dipole correction) relaxed up to 6 Å on each side of the interface, and the same atoms of each slab alone, for up to three pairs of endings. The values are those of the pair with the highest work of separation less the cost of its two cuts, which is the potential's less what the bare slabs gain in DFT. Band edges are those of the unstrained bulk crystals in HSE06, plus any spin–orbit shift from r²SCAN in VASP, lined up by the atoms' potentials in each slab's middle, and followed to the interface along any field there.", "check_against_measurements": {"summary": "The barriers were compared with published measurements on 249 pairs, whatever face was measured and with a pair's two barriers related by its measured gap, and were 0.45 eV off for electrons and 0.53 for holes (root mean square), with the largest misses on wide gaps. Their differences between two substrates under one metal beat predicting none, though for electrons only narrowly without the gaps of over 5 eV, but those between two metals on one substrate didn't: they were 0.44 eV off against 0.38, though 70% of those measured at 0.2 eV or more had the right sign. The works were compared with those of 62 pairs, mostly from liquid drops on ceramics or glass and then raised by 28% (the median by which the solid metals' calculated surface energies exceed their liquids' measured surface tensions), and were 0.76 J/m² too high on average, most of all on nitrides, SiC and diamond, and their differences were worse than predicting none (1.04 against 0.54 J/m²). The dipole is unchecked. Where two metals' barriers were calculated to differ by 0.65 eV or more, the measured difference was typically a third of that, so a ranking of metals is the calculation's, and may not hold in real contacts. The 25 electron barriers that were calculated at 0.6 eV or less, with 1.5 eV or more for holes, were 0.5 eV too low on average. About a fifth of the library was added after this comparison: most of its magnets, ordered alloys and semimetals, every crystal of over 24 atoms, and those with Pr, Nd or a noble gas. Eleven electron barriers with those metals, seven of them Cr's, were then 0.77 eV off, or 0.43 without Cr on BN, which was 2.2 eV too low. Three more were stopped unfinished.", "properties": {"electron barrier": {"bar": "missed, with an error in a change of substrate of 0.63 eV, against a bar of 0.40 and 1.31 for predicting no change", "least_change_taken_as_resolved": "0.65 eV"}, "hole barrier": {"bar": "missed, with an error in a change of substrate of 0.80 eV, against a bar of 0.40 and 1.71 for predicting no change", "least_change_taken_as_resolved": "0.8 eV"}}, "failed": {"a barrier's change between two metals on one substrate": "an error of 0.44 eV, against a bar of 0.40 and 0.38 for predicting no change", "work of separation": "an error in a change of 1.04 J/m², against a bar of 0.45 and 0.54 for predicting no change"}}, "warnings": ["Nothing tests how far the two crystals would react in time, or whether this interface could be grown. Other faces, endings or oxygen contents can give very different values."], "caution": "Some of these results are doubtful; see the notes after them.", "substrate": {"formula": "CeO2", "space_group": "Fm-3m", "face": "(111)", "cells_in_the_ending": 1, "outer_planes_before_relaxing": "O, Ce at 0.8 Å, O at 1.6 Å", "on_the_relaxed_bare_face": "each element's outermost atom lies at a depth of 0.0 Å for O and 0.8 Å for Ce", "hse06_gap_eV": 3.48, "r2scan_rvv10_gap_without_spin_orbit_coupling_eV": 2.23, "spin_orbit_coupling_included": true, "bare_ionisation_energy_eV": 7.22, "bare_electron_affinity_eV": 3.74}, "film": {"formula": "In", "space_group": "I4/mmm", "face": "(101)", "cells_in_the_ending": 1, "outer_planes_before_relaxing": "In, In at 2.7 Å", "note": "The lattice lengths are the unstrained crystal's, and the bare levels the strained film's.", "bare_work_function_eV": 3.98}, "fit": "4 cells of In(101) on 3 of CeO₂(111), with [1-1-1] along [1-21], in 38.2 Å² and 74 atoms; the film is strained by +0.4% and −0.2% in the plane and +0.0% along its normal", "values": {"electron_barrier_eV": 0.76, "hole_barrier_eV": 2.71, "work_of_separation_J_per_m2": 0.88, "shortest_distance_across_A": 2.24, "interface_dipole_eV": -0.52}, "standard_errors": {"electron_barrier_eV": 0.2, "hole_barrier_eV": 0.2, "interface_dipole_eV": 0.2}, "definitions": {"electron_barrier_eV": "The substrate's conduction edge less the Fermi level.", "hole_barrier_eV": "The Fermi level less the substrate's valence edge.", "work_of_separation_J_per_m2": "The energy to part the interface into two relaxed slabs, with the film still strained.", "shortest_distance_across_A": "The shortest distance between an atom of the substrate and one of the film.", "interface_dipole_eV": "How far joining raises the film's levels against the substrate's, from where a common vacuum level puts them.", "standard_errors": "Rough allowances for tied endings, a field in a slab, charge in r²SCAN's bands or a semimetal's gap on the k-mesh. They aren't statistical, and leave out the method's own error."}, "search": ["the learned potential PET-MAD, with D3's dispersion, relaxed 32 placings, and has a work of separation of 1.08 J/m² for this one", "CeO₂ ends, before relaxing and in one cell of its face, in O, Ce at 0.8 Å, O at 1.6 Å"], "other_endings": [], "bonding": "shortest distance across 2.24 Å (In–O, the film's atom first); contacts within 1.17 times their covalent radii and 0.7 Å of both atoms' shortest: In–O 7.9 per nm² at 2.24–2.25 Å, In–Ce 2.6 per nm² at 4.01 Å", "structure": {"cell_A": [[0.0, 6.641, 0.0], [-5.751, -3.32, 0.0], [0.0, 0.0, 44.8]], "symbols": "O Ce O O Ce O O Ce O O Ce O O Ce O O Ce O O Ce O O Ce O O Ce O O Ce O O Ce O O Ce O O Ce O O Ce O O Ce O O Ce O O Ce O O Ce O In In In In In In In In In In In In In In In In In In In In", "substrate_atoms": 54, "positions_from_the_learned_potential_A": [[-3.83, 0.0, 7.07], [-1.92, 1.11, 7.83], [-3.83, 2.21, 8.63], [-1.92, 1.11, 10.15], [-3.84, 2.22, 10.94], [-3.83, -0.0, 11.72], [-3.83, 2.21, 13.28], [-3.83, 0.0, 14.06], [-1.92, 1.11, 14.85], [-3.83, 0.0, 16.41], [-1.92, 1.11, 17.19], [-3.83, 2.21, 17.98], [-1.92, 1.11, 19.57], [-3.84, 2.22, 20.3], [-3.84, -0.0, 21.16], [-3.85, 2.22, 22.71], [-3.84, -0.0, 23.4], [-1.95, 1.13, 24.39], [-5.75, 3.32, 7.07], [-3.83, 4.43, 7.83], [-5.75, -1.11, 8.63], [-3.83, -2.21, 10.15], [-0.0, 2.22, 10.94], [-5.75, 3.32, 11.72], [0.0, 2.21, 13.28], [-0.0, 0.0, 14.06], [-3.83, 4.43, 14.85], [-0.0, 0.0, 16.41], [-3.83, -2.21, 17.19], [0.0, 2.21, 17.98], [-3.83, 4.42, 19.57], [-5.75, -1.11, 20.29], [-5.75, 3.32, 21.17], [-5.75, -1.13, 22.71], [-0.0, 6.64, 23.45], [-3.8, 4.43, 24.39], [-1.91, 3.32, 7.07], [-5.75, 1.11, 7.83], [-1.92, 5.54, 8.63], [-5.75, 1.11, 10.15], [-1.92, -1.1, 10.94], [-1.92, 3.32, 11.72], [-1.92, 5.53, 13.28], [-1.92, 3.32, 14.06], [-5.75, 1.11, 14.85], [-1.92, 3.32, 16.41], [0.0, 4.43, 17.19], [-1.92, 5.53, 17.98], [-0.0, 4.43, 19.57], [-1.91, -1.1, 20.3], [-1.91, 3.32, 21.16], [-1.9, -1.09, 22.71], [-1.92, 3.31, 23.4], [-0.01, 4.4, 24.4], [-1.9, 3.64, 37.73], [-5.72, 0.3, 35.02], [-0.92, 5.27, 32.39], [-1.87, 3.59, 29.52], [-2.54, 1.31, 26.52], [-1.9, 0.32, 37.73], [-5.72, -3.02, 35.02], [-0.92, 1.95, 32.39], [-2.01, 0.2, 29.79], [-3.27, 4.68, 26.53], [-4.77, 1.98, 37.73], [-2.85, 1.96, 35.02], [-3.8, 3.61, 32.39], [-4.64, 1.92, 29.81], [-5.7, 0.68, 26.57], [-4.77, -1.34, 37.73], [-2.85, -1.36, 35.02], [-3.8, 0.29, 32.39], [-4.79, -1.27, 29.77], [-0.02, 0.22, 27.56]], "relaxed_positions_A": [[-3.83, 0.0, 7.07], [-1.92, 1.11, 7.83], [-3.83, 2.21, 8.63], [-1.92, 1.11, 10.15], [-3.84, 2.22, 10.94], [-3.83, -0.0, 11.72], [-3.83, 2.21, 13.28], [-3.83, 0.0, 14.06], [-1.92, 1.11, 14.85], [-3.83, 0.0, 16.41], [-1.92, 1.11, 17.19], [-3.83, 2.21, 17.98], [-1.92, 1.11, 19.56], [-3.84, 2.22, 20.32], [-3.83, -0.0, 21.16], [-3.85, 2.22, 22.72], [-3.83, -0.01, 23.41], [-1.94, 1.12, 24.38], [-5.75, 3.32, 7.07], [-3.83, 4.43, 7.83], [-5.75, -1.11, 8.63], [-3.83, -2.21, 10.15], [-0.0, 2.22, 10.94], [-5.75, 3.32, 11.72], [0.0, 2.21, 13.28], [0.0, 0.0, 14.06], [-3.83, 4.43, 14.85], [0.0, 0.0, 16.41], [-3.83, -2.21, 17.19], [0.0, 2.21, 17.98], [-3.83, 4.43, 19.56], [-5.75, -1.12, 20.32], [-5.75, 3.32, 21.16], [-5.75, -1.13, 22.72], [0.0, 6.64, 23.46], [-3.8, 4.45, 24.39], [-1.91, 3.32, 7.07], [-5.75, 1.11, 7.83], [-1.92, 5.54, 8.63], [-5.75, 1.11, 10.15], [-1.92, -1.1, 10.94], [-1.92, 3.32, 11.72], [-1.92, 5.53, 13.28], [-1.92, 3.32, 14.06], [-5.75, 1.11, 14.85], [-1.92, 3.32, 16.41], [0.0, 4.43, 17.19], [-1.92, 5.53, 17.98], [0.0, 4.43, 19.56], [-1.91, -1.1, 20.32], [-1.92, 3.32, 21.16], [-1.9, -1.1, 22.72], [-1.91, 3.32, 23.41], [-0.0, 4.39, 24.39], [-1.93, 3.63, 37.72], [-5.75, 0.29, 35.01], [-0.95, 5.26, 32.39], [-1.9, 3.66, 29.65], [-2.53, 1.39, 26.53], [-1.93, 0.31, 37.72], [-5.75, -3.03, 35.01], [-0.95, 1.94, 32.39], [-2.0, 0.28, 29.75], [-3.23, 4.7, 26.55], [-4.8, 1.97, 37.72], [-2.88, 1.95, 35.01], [-3.83, 3.6, 32.39], [-4.68, 1.89, 29.78], [-5.7, 0.56, 26.58], [-4.8, -1.35, 37.72], [-2.88, -1.37, 35.01], [-3.83, 0.28, 32.39], [-4.79, -1.28, 29.67], [-0.02, 0.14, 27.47]], "largest_force_eV_per_A": 0.02}, "notes_on_the_results": {"known_limit": "Against measurements of liquid metals on crystals with a gap, this method's works of separation did worse than predicting no change. They are those of ideal, clean faces, and can be many times the measured ones, above all on diamond, SiC and nitrides. ", "warnings": ["The Fermi level has reached r²SCAN's own conduction band, whose carriers hold it back, so the barriers are less sure. The edges are read just behind the relaxed atoms.", "The calculated cell of In differs in shape from its measured one by over 5%, so the fit and the strains may not be the real crystal's."]}, "run_times": ["structure search with the learned potential PET-MAD and D3 (74 atoms): 157 s on 16 vCPUs (AMD EPYC).", "r²SCAN+rVV10 potentials and edges of a bulk crystal in our DFT code (3 atoms): 14 s on 16 vCPUs (AMD EPYC).", "HSE06 band edges of a bulk crystal in our DFT code (3 atoms): 74 s on 16 vCPUs (AMD EPYC).", "r²SCAN+rVV10 relaxation of a slab in our DFT code, 2 runs (54 to 74 atoms): 330 to 2,887 s each on 16 vCPUs (AMD EPYC).", "r²SCAN+rVV10 single point of a slab in our DFT code, 2 runs (54 to 74 atoms): 281 to 1,063 s each on 16 vCPUs (AMD EPYC).", "r²SCAN+rVV10 relaxation of a slab in our DFT code (20 atoms): 43 s on 16 vCPUs (AMD EPYC).", "r²SCAN+rVV10 single point of a slab in our DFT code (20 atoms): 26 s on 16 vCPUs (AMD EPYC)."]}